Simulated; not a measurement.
{"formula": "SrMg2As2", "space_group": "P-3m1", "property": "point defect", "of": {"defect": "interstitial As"}, "method": {"name": "r²SCAN+rVV10 supercell at one k-point, searched from several starting structures in PBEsol, corrected for its size, and set against HSE06's band edges", "program": "VASP 6.6.1, with our DFT code for the band edges and the permittivity, and pydefect 0.10.1 for the correction", "known_error": "This sort of defect wasn't checked systematically, but donors' levels deeper than 0.1 eV were 0.4 eV from measured ones on average, and anion vacancies' 0.6 eV, and localised holes were up to 0.8 eV too deep; formation energies were 0.5 eV off for Schottky and Frenkel pairs, nearly all in halides, and a like calculation of neutral oxygen vacancies was 0.8 eV off."}, "notes": ["Charges from +3 to −3 were calculated, in a supercell of 50 atoms whose images lie 10.6 Å apart. There, at one mean-value k-point, away from Γ, VASP relaxed 23 defect structures with PBEsol, and then, with r²SCAN+rVV10, the best at each charge that the defect held. A relaxation stops, often at its first step in the second functional, once it is predicted to gain under 4 meV more in the first or 8 meV in the second, and that gain is counted. One that runs out of steps may have up to 50 meV left. The size correction (after Kumagai and Oba) uses a static permittivity of 12.4 to 14.2 by axis.", "The remaining notes are on the crystal's structure and ground state.", "The gap in r²SCAN+rVV10 is typically 20 to 30% too narrow, by our tests."], "caution": "Some of these results are doubtful; see the notes after them.", "structure": {"cell": {"a": 4.401, "c": 7.385}, "sites": [["Sr", "1a", 0, 0, 0], ["Mg", "2d", "1/3", "2/3", 0.3715], ["As", "2d", "1/3", "2/3", 0.738]], "relaxed_in": "r²SCAN+rVV10", "starting_structure": "a calculated one from the Materials Project"}, "values": {"host_band_gap_eV": 1.95, "stable_charges": [3, 2, 1, 0, -1], "further_charges_may_be_stable": true, "transition_levels": [{"charges": "+3/+2", "above_valence_band_eV": 0.22, "below_conduction_band_eV": 1.73}, {"charges": "+2/+1", "above_valence_band_eV": 0.41, "below_conduction_band_eV": 1.54}, {"charges": "+1/0", "above_valence_band_eV": 0.96, "below_conduction_band_eV": 1.0}, {"charges": "0/-1", "above_valence_band_eV": 1.09, "below_conduction_band_eV": 0.86, "kind": "hole localised at the defect"}], "formation_energy_with_fermi_level_at_valence_band_top_eV": {"+3": 1.26, "+2": 1.48, "+1": 1.89, "0": 2.84, "-1": 3.94, "-2": 6.15, "-3": 8.23}, "formation_energy_with_fermi_level_in_mid_gap_eV": 2.84, "growth_for_these_energies": {"favours_the_defect": "most", "chemical_potentials_from_elements_at_0_K_eV": {"As": -0.02}, "in_equilibrium_with": ["solid MgAs₄ from the Materials Project", "solid SrAs₃ from the Materials Project"]}, "opposite_growth": {"chemical_potentials_from_elements_at_0_K_eV": {"As": -2.6}, "in_equilibrium_with": ["elemental Mg", "solid Sr₂MgAs₂ from OQMD"], "adds_to_formation_energy_eV": 2.58}, "unpaired_electrons": {"+3": 0, "+2": 1, "+1": 0, "0": 1, "-1": 0}}, "ground_state": {"method": "r²SCAN+rVV10", "program": "our DFT code", "energy_above_hull_meV_per_atom": 0, "magnetic_order": "none"}, "notes_on_the_results": {"notes": ["Aligned by the mean electrostatic potential, HSE06's valence-band top lies 0.21 eV below r²SCAN+rVV10's, and its conduction-band bottom 0.06 eV above r²SCAN+rVV10's, whose gap is 1.68 eV with the supercell's settings. Unless it is said below, a deep level stays put while those edges move, so its depth changes by that edge's shift.", "At the level (0/−1) the hole is localised on and around one As (one with 3 Mg and 1 Sr neighbours). Its energy is taken from the orbital that it empties, in the distorted cell with that orbital filled, since r²SCAN would spread it out, and moves with the valence-band top from r²SCAN to HSE06. In our tests holes that spread this far over their neighbours came out 0.2 to 0.3 eV too deep in a cell of the usual size.", "At a charge of −1, it has 1 As at 2.42 Å, 3 Mg at 2.43 to 2.71 Å and 1 Sr at 2.84 Å, and one Mg atom has moved 0.7 Å away from it. At a charge of +1, it has 3 As at 2.64 to 2.73 Å, 3 Mg at 2.72 to 2.77 Å and 1 Sr at 2.84 Å. At a charge of +2, with one unpaired electron and 40% of the atoms' spin on one As, it has 3 As at 2.64 to 2.70 Å, 6 Mg at 2.77 to 3.14 Å and 1 Sr at 3.06 Å. At a charge of +3, it has 6 As at 2.70 to 3.29 Å and 6 Mg at 2.84 to 2.99 Å. At a charge of 0 the defect has the localised hole. 34% of its orbital is on one As, with 28% in all on two more As nearby. The first As's 3 bonds to Mg, of 2.43 to 2.71 Å, change by between −0.04 and +0.05 Å, and its bond to Sr, of 2.84 Å, lengthens by 0.13 Å. The As moves 0.29 Å relative to those neighbours.", "From its element at 0 K, whatever else that would form, it costs 0.02 eV less.", "The following capture's numbers are only for information, and aren't settled, since the carrier is loosely trapped, and in GaN such a one's emission came out 0.8 eV too low. At a charge of 0 the defect can capture an electron from the conduction-band bottom, which frees 0.86 eV. The atoms then move, by 4.5 amu^½ Å in mass-weighted distance, and give 0.31 eV to phonons, so the emission peaks at 0.55 eV. Of that relaxation, 0.08 eV is the correction for the cell's size, mostly for the ions' polarisation beyond it. The motion and its forces are only those within the cell. By the forces that set off that motion, the phonons' mean energy is 21 meV, and so the Huang–Rhys factor is 15. That makes the band 0.19 eV wide at half its height in the cold, and 0.31 eV at 300 K. The two states' parabolas cross 0.25 eV up, which is the classical barrier to capture without light. Any error in HSE06's gap passes into these energies.", "That near the valence-band top, and at so high a charge, (+3/+2) may not lie in the gap at all, given the error of the correction for the cell's size. The search stops at a charge of +3, though the defect has more electrons to lose. So a level may be missing, and the formation energy too high where the Fermi level is low.", "The size correction reaches 1.7 eV, so the energy at a charge of +3 is less sure. The charges +2 and 0 are stable by 0.09 eV at most, which is within this method's error, so they may not all be stable. Each charge's spin was chosen at a k-point that splits degenerate levels, and in PBEsol unless another came close there, so a higher one may be the true one. Only its likeliest places were calculated, so a lower one may have been missed. Only the nearest neighbours are listed, so longer bonds may be left out."]}, "run_times": {"this_property": ["Our DFT code, r²SCAN single point, 2 runs (5 atoms): 6 s (75 k-points) and 7 s (375 k-points) on 4 vCPUs (AMD EPYC).", "Our DFT code, r²SCAN single point with band energies, 2 runs (5 atoms, 75 k-points): 7 s (bands at 25 k-points) and 9 s (bands at 69 k-points) on 4 vCPUs (AMD EPYC).", "Our DFT code, HSE06 single point with band energies (5 atoms, 75 k-points, bands at 4 k-points): 20 s on 16 vCPUs (AMD EPYC).", "Our DFT code, r²SCAN single point with band energies (5 atoms, 196 k-points, bands at 4 k-points): 6 s on 4 vCPUs (AMD EPYC).", "Our DFT code, r²SCAN DFPT Γ-point phonons, permittivity and Born charges with their ground state (5 atoms, 144 k-points, 320-point k-mesh for the density and further k-points of its own for the field's response): 20 s on 16 vCPUs (AMD EPYC).", "pydefect, finite-size charge corrections, 33 runs: 2 to 4 s each on 4 vCPUs, summing to 98 s.", "Its runs, timed or not, include those on the perfect crystal, and any on an element, but not those behind its hull of competing phases."]}}